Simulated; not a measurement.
{"material": "amorphous SiO₂/largely crystalline HfO₂ with an oxide layer of 75% Zr and 25% Pb", "family": "dipole layers between amorphous silica and largely crystalline hafnia", "design": {"dopant": "Zr", "codopant": "Pb", "share": 25}, "added_cations_1e14_per_cm2": {"Pb": 1.81, "Zr": 5.44}, "method": "Learned potentials made this structure. NEP89 quenched the two films, and PET-MAD relaxed them, and then, with every mass set to 25 u, melted the middle of the stack at 5000 K, held it at 3200 K for 4.5 ps, cooled it to 1400 K in 9 ps and then to 100 K, and relaxed it. r²SCAN in our DFT code at 500 eV (PAW, Γ point, dipole correction) then relaxed it for up to 12 steps, towards 0.12 eV/Å. Atoms tagged 0 stayed where the potentials put them, and those tagged 2 moved as one body. The undoped stacks' and crystalline oxides' values were calculated beforehand in our DFT code, with the same PAW files. A threshold shift is the vacuum step of a blank, which is the same stack with a layer of HfO₂, less this stack's.", "check_against_measurements": {"summary": "This method missed its check against measured shifts twice. At first, against the stack with no layer, only three of La, Al, Y, Mg and Sc had the right sign, where four were asked. The blank was brought in after that, and Ti, Ta, Sr and three lanthanides were tried, the last with Y standing in for them in the melt. Differences between layers were then 0.32 V off (root mean square), where 0.25 was allowed and predicting no change gives 0.44. Against the blank, ten of the 11 shifts were too negative, and two of the three measured as positive weren't reproduced. The most negative shift was about twice the largest reported for it, and for the four new elements with negative measured shifts, differences were no better than predicting none. So the check supports a large change's direction, and not its size. Most measured doses are unknown, and two values are inferred from abstracts. The other elements, and the gap, thickness and energy, are unchecked.", "properties": {"threshold shift": {"bar": "missed, with differences between layers 0.32 V off, where 0.25 was allowed and predicting no change gives 0.44, and two of three measured positive shifts not reproduced", "least_change_taken_as_resolved": "0.75 V"}}}, "limits": "There is no silicon channel, gate metal or fixed charge, and the layer was put at the interface by hand. The potentials have no explicit long-range electrostatics. PET-MAD's energies favour large dipoles more than r²SCAN's do, so it probably exaggerates differences between layers. The slab's free faces can set its gap. The melt's height is fixed by an assumed volume for each oxide, which the added thickness mostly repeats.", "zero_of_the_shifts": "The blank only adds HfO₂ to HfO₂, which should shift nothing, yet its vacuum step lies 0.26 ± 0.05 V from that of the stack with no layer, for an unknown cause. So the zero of these shifts is unsure by about that much, and those from the blank were mostly more negative than the measured ones. This layer's mean shift is negative from the blank and positive from the stack with no layer, so the calculation doesn't show which way it moves a threshold.", "cells": 128, "threshold_shift_V": {"mean": -0.246, "standard_error": 0.059}, "added_thickness_angstrom": {"mean": 2.746, "standard_error": 0.023}, "slab_gap_r2SCAN_plus_HSE06_opening_eV": {"mean": 4.81, "standard_error": 0.049}, "energy_per_cation_from_crystalline_oxide_eV": {"mean": 0.109, "standard_error": 0.033}, "single_cells_shifts_V": [-0.02, -0.85, -0.36, -0.35, -0.19, 0.4, -0.5, -1.23, -0.1, -0.15, 0.61, -0.89, -0.98, -0.68, 0.73, 0.71, -0.9, -0.72, -0.67, -0.56, 0.15, -0.88, -0.1, -0.39, -0.42, 0.58, -0.76, -0.86, 1.16, 0.51, -0.09, -0.59, -1.12, -0.08, 0.67, -0.34, -0.82, -0.49, -0.9, -0.02, -1.63, -0.11, -0.25, 0.29, -0.09, 0.37, 0.79, 1.11, 0.51, 0.85, -0.36, -1.21, -1.75, -0.47, -1.41, 0.89, -0.33, -0.42, -0.27, -0.4, 0.74, -0.2, 0.79, -0.55, -0.83, 0.76, -0.67, 0.73, -0.09, 0.06, -1.29, 1.19, -0.64, -0.33, -0.59, -0.25, -0.08, -0.95, 0.22, 0.2, -1.33, 0.5, -0.31, -1.22, -0.27, -0.41, 0.64, 0.46, -0.94, -0.37, -0.68, -0.15, 0.79, 0.58, 1.78, -0.55, -1.06, 0.03, -0.92, -0.45, -1.17, -2.24, -0.13, -0.2, -0.4, -1.05, 0.06, -0.92, 0.17, -0.67, -0.65, -0.65, -0.31, -0.07, 0.25, 0.49, -0.51, -0.76, -0.15, 0.12, 0.09, 0.04, 0.02, -0.83, -0.44, -0.6, -0.0, 0.07], "report": "Means over 128 cells, each ± its standard error. Learned potentials melted, quenched and relaxed them, and r²SCAN relaxed their middles further.\nThreshold shift from the blank: −0.25 ± 0.06 V. Single cells scatter by 0.67 V, with quartiles of −0.67, −0.31 and +0.13 V.\nThat is a dipole of −0.09 ± 0.02 D for each added cation, counted positive where the hafnia's side is positive.\nFrom the stack with no layer, the shift would be +0.02 ± 0.07 V. The check against measurements didn't settle which zero is better. The two zeros give opposite signs here.\nFormal ionic charges on the same atoms, with no electronic screening, would give −1.33 ± 0.31 V from the blank.\nIn 4 of the cells, HSE06 at fixed atoms moves the shift by −0.02 ± 0.02 V. That isn't included.\nNo measured shift was compared for Pb.\nNo measured shift was compared for Zr.\nPb: effective coordination number 3.6, with Pb–O bonds of 2.38 Å. Of its oxygens, 39% also bind Si and 52% Hf. Its depths have a standard deviation of 1.8 Å.\nZr: effective coordination number 5.2, with Zr–O bonds of 2.07 Å. Of its oxygens, 31% also bind Si and 61% Hf. Its depths have a standard deviation of 1.8 Å.\nAgainst the stack with no layer, Si–O–Si bridges change by −1.2 ± 0.2 a cell, and oxygens on just one Si by +2.5 ± 0.4. Against the blank, whose HfO₂ itself opens about two bridges, they change by +0.9 ± 0.2 and −1.6 ± 0.3.\nThickness added to the stack with no layer: +2.75 ± 0.02 Å. The melt was held 2.77 Å taller, by an assumed 38.2 Å³ for each added cation with its oxygen, so this thickness mostly repeats an input.\nGap of the whole slab: 4.81 ± 0.05 eV, against 5.09 in the blank. It is r²SCAN's mean of 3.84 eV, plus the 0.97 eV that HSE06 adds in 4 of the cells.\nIn r²SCAN the highest filled state lies 88% on O, 7% on Pb, with 25% in the two unmelted outer layers. In r²SCAN the lowest empty state lies 39% on O, 23% on Pb, 19% on Hf, 17% on Zr, with 18% in the two unmelted outer layers. A state's shares are as our DFT code divides it among the atoms, and another division would give other shares.\nEnergy to take in a cation from PbO (space group 129, relaxed in r²SCAN in VASP) and ZrO₂ (space group 14, relaxed in r²SCAN in VASP): +0.11 ± 0.03 eV. It includes what the fast quench leaves in the glass.\nr²SCAN's root mean square force on the melted atoms was 0.16 eV/Å before it relaxed them. The largest force left in a cell has a median of 0.10 eV/Å, and is at most 1.95.", "run_times": ["melt and quench of 2 cells with the learned potential PET-MAD, 64 runs (166 atoms): 2,293 to 5,320 s each on 4 vCPUs (AMD EPYC, Intel Xeon).", "r²SCAN relaxation in our DFT code, 128 runs (166 atoms): 128 to 1,080 s each on 16 vCPUs (AMD EPYC, Intel Xeon).", "HSE06 single point in our DFT code, 4 runs (166 atoms): 468 to 737 s each on 16 vCPUs (AMD EPYC, Intel Xeon)."]}